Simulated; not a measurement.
{"title": "Diffusion of Ca through Ni₂Al₃, by Ni vacancies", "series": ["Ca in intermetallic compounds, on a host atom's site", "Guests in Ni₂Al₃, on the Ni site"], "method": "Plane-wave PAW DFT in our DFT code, in a neutral periodic cell of the ideal crystal, of fixed size, at 0 K, with no zero-point energy or spin–orbit coupling. The learned potentials PET-MAD-S 1.6 and PET-OMat-S 1.0 proposed starting structures, and give none of the values. r²SCAN relaxed them with quicker settings: a 2×2×2 k-mesh, a smearing of 0.2 eV, coarser grids, larger cores for a host's late metals, and plane waves that fade out around 390 eV. r²SCAN's energies are single points at those structures, on a 6×6×6 mesh (interpolated from a coarser one) with that cutoff at 510 eV and a search for lower electronic and magnetic states, and are extrapolated from a smearing of 0.1 eV to none. PBEsol, RPBE and optB86b-vdW gave single points on the coarse mesh, with spin only where r²SCAN has moments and with those structures stretched to each one's own lattice, and take r²SCAN's correction for the mesh.", "search": "As the barrier was high, each potential led a search of its own. In the one that is kept, the potential found 65 forms and tried 246 paths between them. Over both, r²SCAN made 75 relaxations, screened the saddles that could matter by single points, and made 47 climbing-image elastic bands, from bent starts. No saddle's vibrations were calculated. The search allows one vacancy, within 5.8 Å of the guest, and at most one host atom on a wrong site, so it leaves out clusters of vacancies. This is diffusion through the perfect lattice, while in a real film grain boundaries are often much faster.", "definitions": "The migration barrier is the highest saddle of the lowest path found on which the guest can travel without end, over the defect's lowest form. The pair has to travel as a whole, so the vacancy must also get round the guest, or leave it and come back. A binding energy is positive where the two attract. The activation energies are the highest saddle over the lone guest on its site, with and without the cost of making the vacancy, and hold at low temperature while few guests are paired. But where a vacancy costs less than the binding energy, most guests on these sites are paired in equilibrium, so the one with equilibrium vacancies counts from the pair, and equals the migration barrier. Clusters aren't allowed for. A guest that prefers another sort of site has to pay that difference too. A removed host atom goes to a reservoir at either of two limits. Each is where the host meets that pure element (face-centred cubic Ni; face-centred cubic Al) or, if that comes first, where the other element's vacancies cost nothing. Each method has its own limits, which are named as in r²SCAN. These are outer bounds, which ignore antisites, the host's other compounds and any that the guest would form. A relaxation volume is by how much the defect would swell the crystal at a fixed shape (which the bulk modulus also assumes), and directions are on the conventional cell's three axes.", "known_errors": "Against measurements, the main method's activation energies with equilibrium vacancies, taken at a pure element's chemical potential or midway between the two and not at these records' narrower limits, were 51% off on average (2.25 eV, and at worst 101% too high, for Mo in MoSi₂) for 10 cases in TiC, ZrC, NbC, NiAl, MoSi₂, TiSi₂, CoSi₂ and TiN, and 9 were too high. That misses our mark for the values. The other functionals erred alike. The cell's size and the search's limits explain a part. The rest, which wasn't tested, is probably that real samples are off stoichiometry, and diffuse by clusters of defects or along boundaries. So diffusion in a real film may be many decades faster. The barrier wasn't checked apart from the other terms. In tests, a final mesh 1.6 times as dense moved 9 barriers by 0.01 eV on average (0.4% of their size, and 0.03 eV at most), and 21 vacancies' formation energies by 0.03 eV on average (1.4% of their size, and 0.13 eV at most). Cells of twice the size moved 14 barriers by 0.09 eV on average (3.0% of their size, and 0.39 eV at most), and 12 vacancies' formation energies by 0.07 eV on average (2.3% of their size, and 0.29 eV at most). VASP in our DFT code's place moved 7 barriers by 0.01 eV on average (0.3% of their size, and 0.02 eV at most), and 4 vacancies' formation energies by 0.01 eV on average (0.3% of their size, and 0.02 eV at most). The search can miss a lower path or form. Of 53 routes that a test searched again, twice as hard and with other potentials, 4 ended with a saddle or a resting form over 0.1 eV lower, and 2 with one that much higher, by up to 23% of the barrier. Binding energies are less sure in proportion. The denser mesh moved 7 of them by 0.03 eV on average (9% of their size, and 0.06 eV at most), and the larger cells moved 10 by 0.04 eV (10%, and 0.14 eV at most).", "doubts": ["Some of these results are doubtful; see the notes after them."], "host": {"name": "Ni₂Al₃", "structure": "Ni₂Al₃ type", "space_group": "P-3m1 (164)", "r²SCAN lattice constants, Å": [4.005, 4.005, 4.869], "r²SCAN bulk modulus, GPa": 145, "supercell": "90 sites, at least 11.96 Å from their images", "formation energy, eV per atom": {"r²SCAN": -0.64, "PBEsol": -0.62, "RPBE": -0.6, "optB86b-vdW": -0.62}, "r²SCAN mean Bader charges, e": {"Al": 1.83}, "r²SCAN chemical potentials, in eV from the pure elements'": {"Ni-rich": {"Ni": 0.0, "Al": -1.06}, "Al-rich": {"Ni": -1.6, "Al": 0.0}}}, "values": {"migration barrier, eV": {"r²SCAN": 2.74, "PBEsol": 2.46, "RPBE": 2.3, "optB86b-vdW": 2.38}, "vacancy's formation energy, eV": {"against pure Ni": {"r²SCAN": 2.1, "PBEsol": 2.05, "RPBE": 1.93, "optB86b-vdW": 1.96}, "Ni-rich": {"r²SCAN": 2.1, "PBEsol": 2.05, "RPBE": 1.93, "optB86b-vdW": 1.96}, "Al-rich": {"r²SCAN": 0.5, "PBEsol": 0.5, "RPBE": 0.44, "optB86b-vdW": 0.42}}, "activation energy with equilibrium vacancies, eV": {"Ni-rich": {"r²SCAN": 2.74, "PBEsol": 2.46, "RPBE": 2.3, "optB86b-vdW": 2.38}, "Al-rich": {"r²SCAN": 2.74, "PBEsol": 2.46, "RPBE": 2.3, "optB86b-vdW": 2.38}}, "the path's highest hop that moves the guest": {"in which": "an atom of Al moves 2.46 Å, the guest moves 2.41 Å and an atom of Al moves 2.03 Å", "its top over the lowest pair, eV": {"r²SCAN": 2.3, "PBEsol": 1.91, "RPBE": 1.91, "optB86b-vdW": 1.87}}, "directions": "That barrier is for travel within the (0 0 1) plane or any equivalent. No way in all three dimensions was established. A vacancy that goes further than 5.8 Å from the guest wasn't tried, and might open more directions at that barrier."}, "rates": {"about": "Each is log₁₀ of a rate in s⁻¹, as ν exp(−E/kT) with that functional's energy. ν is 4.7 THz, the frequency in a sine-shaped well of the limiting hop's r²SCAN height, length and mass. That leaves out the entropy and the number of equivalent hops, which can add two or more decades, and an error of 0.1 eV is 0.75 decades at 400 °C.", "one pair's passages over the highest saddle": {"100 °C": {"r²SCAN": -24.3, "PBEsol": -20.6, "RPBE": -18.3, "optB86b-vdW": -19.5}, "400 °C": {"r²SCAN": -7.8, "PBEsol": -5.8, "RPBE": -4.5, "optB86b-vdW": -5.2}, "800 °C": {"r²SCAN": -0.2, "PBEsol": 1.1, "RPBE": 1.9, "optB86b-vdW": 1.5}}}, "the lowest form, in r²SCAN": {"form": "The guest lies off the sites, 0.94 Å from the nearest. Empty or shared sites: Al (0.9 Å from the guest), Ni (1.5 Å from the guest). An atom of Al (3.1 Å from the guest) stands on a site of Ni.", "guest's nearest atoms' distances, Å": {"Al": [2.87, 2.87, 2.88, 3.05, 3.27, 3.28, 3.28, 3.47, 3.47, 3.47], "Ni": [3.02, 3.02, 3.03, 3.66, 3.66, 3.67]}, "guest's moment, μB": 0.0, "relaxation volume, Å³": 14.9, "atoms around the guest (x y z from it, Å)": "Al -2.46 -1.42 -0.45; Al 0.00 2.84 -0.45; Al 2.46 -1.42 -0.45; Ni -2.00 -1.16 1.94; Ni 0.01 2.31 1.94; Ni 2.01 -1.16 1.94; Al 0.00 0.00 3.05; Al -2.02 1.17 -2.30; Al 0.00 -2.33 -2.30; Al 2.02 1.16 -2.30; Al -2.11 1.22 2.46; Al 0.00 -2.45 2.46; Al 2.12 1.22 2.46"}, "the highest saddle, in r²SCAN": {"on a hop in which": "an atom of Ni moves 3.0 Å", "guest's nearest atoms' distances, Å": {"Ni": [2.74, 2.87, 3.36, 3.42], "Al": [2.76, 2.93, 2.99, 3.08, 3.14, 3.15, 3.36, 3.46]}, "guest's moment, μB": 0.0, "relaxation volume, Å³": 15.9, "atoms around the guest (x y z from it, Å)": "Ni -0.69 -2.26 1.38; Al -0.03 2.74 -0.29; Ni -0.04 2.02 2.04; Al -2.31 -1.77 -0.34; Al 2.34 -1.81 -0.44; Al 1.68 -1.60 2.03; Al 2.02 0.80 -2.28; Al -2.05 0.79 -2.25; Ni -0.02 1.95 -2.73; Al -0.02 -2.66 -2.05; Ni 0.02 -0.39 3.40; Al -2.00 0.72 2.73"}, "path": {"about": "Energies here are r²SCAN's with the quicker settings, over form A, which is the lowest with the final ones. These hops can be repeated without end, and each round advances the guest by 2.0 Å along [0 1 0] on average.", "forms": {"A": {"energy, eV": 0.0, "form": "The guest lies off the sites, 0.94 Å from the nearest. Empty or shared sites: Al (0.9 Å from the guest), Ni (1.5 Å from the guest). An atom of Al (3.1 Å from the guest) stands on a site of Ni."}, "B": {"energy, eV": 0.37, "form": "The guest lies off the sites, 0.8 Å from the nearest. Empty or shared sites: Al (0.8 Å from the guest), Ni (1.7 Å from the guest). An atom of Al (3.0 Å from the guest) stands on a site of Ni."}, "C": {"energy, eV": 1.45, "form": "The guest lies off the sites, 0.91 Å from the nearest. Empty or shared sites: Al (0.9 Å from the guest), Ni (1.7 Å from the guest), Al (2.1 Å from the guest), Ni (3.0 Å from the guest). An atom of Al (3.1 Å from the guest) stands on a site of Ni. An atom of Al (2.8 Å from the guest) lies off the sites, 2.32 Å from an atom of Ni. An atom of Ni (2.8 Å from the guest) lies off the sites, 2.41 Å from an atom of Al."}, "D": {"energy, eV": 1.55, "form": "The guest lies off the sites, 1.11 Å from the nearest. Empty or shared sites: Al (1.1 Å from the guest), Ni (1.5 Å from the guest), Al (1.9 Å from the guest), Ni (3.3 Å from the guest), Ni (3.3 Å from the guest), Al (3.9 Å from the guest). An atom of Al (2.8 Å from the guest) lies off the sites, 2.32 Å from an atom of Ni. An atom of Ni (2.9 Å from the guest) lies off the sites, 2.41 Å from an atom of Al. An atom of Al (3.1 Å from the guest) lies off the sites, 2.42 Å from an atom of Ni. An atom of Al (3.1 Å from the guest) lies off the sites, 2.42 Å from an atom of Ni."}, "E": {"energy, eV": 1.93, "form": "The guest lies off the sites, 0.94 Å from the nearest. Empty or shared sites: Al (0.9 Å from the guest), Ni (1.8 Å from the guest), Ni (4.0 Å from the guest). An atom of Al (3.0 Å from the guest) lies off the sites, 2.52 Å from an atom of Al."}}, "hops": [{"from": "B", "to": "C", "in which": "an atom of Ni moves 3.0 Å", "top, eV": 2.77}, {"from": "C", "to": "D", "in which": "an atom of Al moves 1.51 Å", "top, eV": 1.65}, {"from": "D", "to": "C", "in which": "an atom of Al moves 1.51 Å", "top, eV": 1.65}, {"from": "C", "to": "B", "in which": "an atom of Ni moves 3.0 Å", "top, eV": 2.77}, {"from": "B", "to": "E", "in which": "an atom of Al moves 2.46 Å, the guest moves 2.41 Å and an atom of Al moves 2.03 Å", "top, eV": 2.32}, {"from": "E", "to": "E", "in which": "the guest moves 3.29 Å, an atom of Al moves 2.12 Å and an atom of Al moves 2.12 Å", "top, eV": 2.19}, {"from": "E", "to": "B", "in which": "an atom of Al moves 2.46 Å, the guest moves 2.41 Å and an atom of Al moves 2.03 Å", "top, eV": 2.32}]}, "notes_on_the_results": {"doubts": ["A host atom's hop limits the path, and atoms can take wrong sites well under its top. Cycles with two host atoms on wrong sites weren't tried, so the barrier is an upper bound.", "The host's atoms are arranged otherwise in the lowest pair than round the lone vacancy. The other methods take r²SCAN's choice for each, which may itself make their binding energies differ."]}, "run_times": ["r²SCAN relaxation of the perfect supercell, in our DFT code (90 atoms): 26 s on 16 vCPUs (AMD EPYC).", "r²SCAN single points at the full cutoff, on the fine mesh with a search for lower electronic states, and on the coarse mesh, in our DFT code, 6 runs (89 to 90 atoms): 25 to 31 s each on one H100.", "single points in PBEsol, RPBE, optB86b-vdW, in our DFT code, 4 runs (89 to 90 atoms): 9 to 19 s each on one H100.", "relaxations of a reference crystal or molecule in each functional, in our DFT code, 8 runs (1 to 5 atoms): 6 to 34 s each on 8 vCPUs (AMD EPYC, Intel Xeon).", "a search for forms and paths with the learned potential PET-MAD-S 1.6, which only proposes structures (89 atoms): 2,772 s on 8 vCPUs (AMD EPYC).", "a stretch of the search for the lowest path, which is many r²SCAN relaxations and elastic bands, in our DFT code, 2 runs (89 atoms): 252 to 623 s each on one H100.", "a search for forms and paths with the learned potential PET-OMat-S 1.0, which only proposes structures (89 atoms): 2,242 s on 8 vCPUs (AMD EPYC).", "a search for single sites' forms with the learned potential PET-MAD-S 1.6, which only proposes structures, 2 runs (89 to 90 atoms): 81 to 301 s each on 4 vCPUs (AMD EPYC).", "r²SCAN relaxations of one site, in our DFT code, 2 runs (89 to 90 atoms): 28 to 50 s each on 8 vCPUs (AMD EPYC, AMD EPYC 9755)."]}